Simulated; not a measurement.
{"step": "Ni(Me-amd)* + H* → Ni* + HMe-amd*", "abbreviations": {"HMe-amd": "N,N'-dimethylacetamidine, C4H10N2", "Me-amd": "N,N'-dimethylacetamidinate, C4H9N2"}, "face": "NiSi(111)", "about": "Part of a network of reactions for the thermal atomic layer deposition of NiSi on itself. The slab was cut from the crystal at rev-vdW-DF2's lattice (a = 5.156, b = 3.364, c = 5.600 Å), and is 8.2 Å thick, with its lowest 57% of atoms held and Ni and Si outermost. In rev-vdW-DF2 it had the lowest surface energy, by only 1 to 3%, of 39 endings of 9 low-index faces that aren't polar, each in its smallest cell, at chemical potentials midway between those of the film's equilibria with its two neighbouring solids. In rev-vdW-DF2's tests of this slab with Cl, CO and an adatom, a finer k-mesh than the energies' moved an energy of adsorption by up to 0.01 eV (0.8%), a wider cell (where the site was the same) by 0.009 eV (0.7%), and more held layers by 0.03 eV (2.3%), where the percentages are of those energies' mean size.", "method": "Plane-wave PAW DFT in our DFT code. rev-vdW-DF2 made the structures and vibrations, from starts that learned potentials proposed, and r²SCAN+rVV10, optB88-vdW and RPBE are single points on those structures. optB88-vdW is close kin to rev-vdW-DF2, so their agreement shows little, and RPBE has no dispersion, so it binds large fragments too weakly. A star marks what is adsorbed. Each fragment is alone in its cell on a clean face, where a film that grows is crowded and rough. Energies are electronic, with no zero-point energy unless they say so. The slab is Ni42Si48, with its lowest 51 atoms held, in a cell of 1.16 nm² by 27.5 Å, with a dipole correction. Its k-mesh is 2×2 shifted for structures and 3×3 shifted for energies, which are extrapolated from a Gaussian smearing of 0.2 eV. Each energy had a search for lower electronic states. rev-vdW-DF2's also tested for a magnet, and the other methods have spin only where it found one. Wavenumbers are with the slab held still, so by the reduced mass the stretch of a bond to one of its atoms is too low, by up to about half where that atom is much the lighter. Reactants and products are each at their lowest found, and apart, from runs that aren't among those timed here. Atoms count as bonded within 1.22 times the sum of their covalent radii plus 0.1 Å, and hollows of different stacking aren't told apart.", "search": "The learned potential PET-MAD began 32 scans, and refined the lowest, which it also tried at 24 other places. Another learned potential climbed from 32 copies of the lowest tops. DFT tried 2 of the lowest paths, and a lower one may exist. Moves between sites and conformers are taken to be faster than the step. One calculator jumped between all these structures, which is the likely cause of any warning on its trajectory's energy.", "known_errors": ["Against 15 barriers of small molecules on Ru, Rh, Ir and NiAl, derived from measurements (three are those of functionals that match molecular beams, one of them RPBE), the mean absolute error was 0.41 eV (46% of the mean size) in rev-vdW-DF2, 0.50 (55%) in r²SCAN+rVV10, 0.35 (39%) in optB88-vdW and 0.16 (18%) in RPBE. On average rev-vdW-DF2 put the 7 from the gas 0.56 eV (77%) too low, the 5 splittings on the surface 0.29 eV (31%) too low and the 3 recombinations 0.28 eV (22%) too high. In rev-vdW-DF2, 29 differences between them of over 0.2 eV (0.87 on average) were 58% off, and 86% had the right sign. So rev-vdW-DF2 missed our pass mark (0.2 eV and 25%, with differences under 50% off and 85% right in sign). RPBE met it. Trends between faces are barely tested. No measured case had a halogen, a precursor or a large ligand, or was on Mo or a silicide.", "In all 26 whole reactions that were checked against tabulated enthalpies (of metal halides, carbonyls and RuO₄), all four methods put the way from the gaseous precursor to the film too far uphill, by a mean 1.6 to 1.9 eV a molecule (47% to 57% of the mean size). Their spread doesn't show this error, and how it's shared among the steps is unknown.", "A random 162 steps were searched again on PET-MAD alone, about three times as hard and from another seed. In rev-vdW-DF2 its top was over 0.1 eV lower (about 14% of a typical barrier) in 24, and that much higher in 11. Only 10 of the lower ones were converged saddles that lead to the products, and those were at most 0.5 eV lower.", "As a test of the program alone, VASP made r²SCAN+rVV10 single points on the same structures for 1099 steps of smaller fragments without spin. Its barriers differed from our DFT code's by a mean 0.004 eV (0.6% of their mean size), and by at most 0.03."], "outcome": "The top is a saddle that was converged on DFT's forces, with a negative curvature along its mode. DFT relaxations from its two sides gave the structures before and after it. Those could stop at 0.05 eV/Å, so either may be a shelf and no true minimum. It's the highest point of a path of several stages, not all of which DFT followed.", "top_above_the_reactants_eV": {"rev-vdW-DF2": 1.49, "r²SCAN+rVV10": 1.58, "optB88-vdW": 1.58, "RPBE": 1.58, "range": "0.09 eV, 6% of their mean size (0.09 eV without RPBE)"}, "reaction_energy_eV": {"rev-vdW-DF2": 0.25, "r²SCAN+rVV10": 0.23, "optB88-vdW": 0.31, "RPBE": 0.63, "range": "0.40 eV, 113% of their mean size (0.08 eV without RPBE)", "signs": "agree"}, "rates": {"about": "By transition-state theory, at kT/h over the highest in free energy of the top and the two sides, with no tunnelling, diffusion or count of equivalent paths. Where two fragments meet, a constant is per site, and is to be multiplied by both coverages. The adsorbate's atoms vibrate harmonically on a rigid slab, with imaginary modes and those under 50 cm⁻¹ raised to that, which understates the entropy of what is loosely bound.", "°C": [200, 300, 400], "forward": {"rev-vdW-DF2_zero_point_change_to_the_top_eV": -0.04, "rev-vdW-DF2_prefactor_over_the_top_at_300_°C_per_s": "1.1e+13", "log10_rate_constant_per_s": {"rev-vdW-DF2": [-2.4, 0.3, 2.2], "r²SCAN+rVV10": [-3.4, -0.5, 1.6], "optB88-vdW": [-3.4, -0.5, 1.5], "RPBE": [-3.4, -0.5, 1.5], "range": [1.0, 0.8, 0.7], "range_without_RPBE": [1.0, 0.8, 0.7]}}, "backward": {"rev-vdW-DF2_zero_point_change_to_the_top_eV": -0.15, "rev-vdW-DF2_prefactor_over_the_top_at_300_°C_per_s": "1.7e+14", "log10_rate_constant_per_s": {"rev-vdW-DF2": [2.5, 4.7, 6.2], "r²SCAN+rVV10": [1.4, 3.8, 5.4], "optB88-vdW": [2.2, 4.4, 5.9], "RPBE": [5.7, 7.3, 8.4], "range": [4.3, 3.5, 3.0], "range_without_RPBE": [1.1, 0.9, 0.8]}}}, "in_rev-vdW-DF2": {"apart": {"Ni(Me-amd)*": "Ni to 3 Ni and 3 Si; N to 1 Si", "H*": "H to 1 Si", "Ni*": "Ni to 3 Ni and 3 Si", "HMe-amd*": "N to 1 Si (×2); C to 1 Si"}, "along_the_path": {"before": {"eV_against_the_top_on_the_structures_mesh": -0.79, "parting_Ni1–N12_Å": 1.94, "forming_N12–H17_Å": 2.56, "bonded": "Ni to 2 Ni and 3 Si; N to 1 Si; H to 1 Si"}, "top": {"eV_against_the_top_on_the_structures_mesh": 0.0, "parting_Ni1–N12_Å": 1.98, "forming_N12–H17_Å": 1.39, "bonded": "Ni to 3 Ni and 3 Si; N to 1 Si"}, "after": {"eV_against_the_top_on_the_structures_mesh": -0.25, "parting_Ni1–N12_Å": 2.09, "forming_N12–H17_Å": 1.04, "bonded": "Ni to 3 Ni and 3 Si; N to 1 Si"}}, "at_the_top": {"bonds_to_the_slab_Å": {"Ni1–Si(s)": [2.22, 2.28, 2.29], "Ni1–Ni(s)": [2.45, 2.68, 2.68], "N6–Si(s)": [1.88]}, "own_bonds_Å": {"C2–N6": 1.47, "N6–C7": 1.34, "C7–C8": 1.5, "Ni1–N12": 1.98, "C7–N12": 1.34, "N12–C13": 1.46, "Ni1–H17": 1.54}, "bader_charge_e": -0.6, "bader_charges_e": {"Ni1": -0.23, "C2": 0.32, "N6": -1.36, "C7": 1.01, "C8": 0.02, "N12": -1.06, "C13": 0.33}, "work_function_eV": {"clean": 4.92, "with_it": 3.37}, "d_band_centre_of_the_bonded_atoms_when_clean_eV": -2.14, "largest_move_of_a_slab_atom_Å": 0.22, "wavenumbers_cm-1": "1084i 34 57 65 92 116 155 180 191 213 218 231 265 287 317 367 400 519 562 614 759 811 955 1004 1030 1085 1099 1113 1139 1163 1351 1374 1376 1413 1414 1433 1441 1443 1452 1459 1509 1719 2920 2924 2942 2987 2992 3007 3012 3027 3067", "structure_Å": "Ni1 0.00 0.00 0.41; C2 3.73 -0.93 2.67; H3 4.38 -0.05 2.81; H4 4.24 -1.62 1.98; H5 3.59 -1.45 3.62; N6 2.44 -0.55 2.08; C7 1.51 0.00 2.86; C8 1.83 0.38 4.28; H9 1.70 -0.49 4.95; H10 1.17 1.18 4.64; H11 2.86 0.72 4.37; N12 0.28 0.22 2.36; C13 -0.77 0.86 3.14; H14 -1.71 0.75 2.58; H15 -0.58 1.94 3.24; H16 -0.89 0.41 4.13; H17 -0.26 -0.86 1.67; Ni(s) 0.75 -1.63 -1.57; Ni(s) 1.26 1.02 -1.42; Si(s) -0.81 1.86 -0.63; Si(s) -1.20 -1.77 -0.19; Ni(s) -2.58 0.21 -0.27; Si(s) 2.18 -0.69 0.21"}}, "run_times": ["a search for a fragment's poses with the learned potential PET-MAD (106 atoms): 1,062 s on 16 vCPUs (AMD EPYC).", "a search for a step's saddles with the learned potential PET-MAD (107 atoms): 3,288 s on 16 vCPUs (Intel Xeon).", "rev-vdW-DF2 search for a saddle and its ends in our DFT code, with the learned potential PET-MAD choosing the steps, 2 runs (107 atoms): 478 to 1,575 s each on 16 vCPUs (AMD EPYC, Intel Xeon).", "rev-vdW-DF2 relaxation of a slab in our DFT code (90 atoms): 40 s on 16 vCPUs (AMD EPYC).", "rev-vdW-DF2 single point on a slab in our DFT code, with a search for lower electronic states, 3 runs (90 to 107 atoms): 25 to 1,182 s each on 16 vCPUs (AMD EPYC, Intel Xeon).", "r²SCAN+rVV10 single point on a slab in our DFT code, with a search for lower electronic states, 2 runs (90 to 107 atoms): 164 to 171 s each on 16 vCPUs (AMD EPYC).", "optB88-vdW single point on a slab in our DFT code, with a search for lower electronic states, 2 runs (90 to 107 atoms): 38 to 71 s each on 16 vCPUs (AMD EPYC).", "RPBE single point on a slab in our DFT code, with a search for lower electronic states, 2 runs (90 to 107 atoms): 40 to 80 s each on 16 vCPUs (AMD EPYC, Intel Xeon).", "searches for saddles and their ends with a learned potential, and not DFT (107 atoms): 20 s on one shared H100.", "rev-vdW-DF2 force constants of an adsorbate by finite differences in our DFT code, 3 runs (107 atoms): 586 to 622 s each on 16 vCPUs (AMD EPYC)."]}